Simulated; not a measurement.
{"formula": "ZnH4C4O4", "space_group": "C2", "property": "Bader charges", "method": {"name": "r²SCAN, with Bader's analysis of the density", "program": "our DFT code", "known_error": "In our tests on over 100 crystals, our DFT code's and VASP's mean charges of an element differed by 0.01 e in the median, and by about 0.3 e at most, in perchlorates, where our DFT code's match a calculation with all the electrons."}, "notes": ["Sites are numbered by element in the order of the structure's list, and are given only where an element's atoms differ by 0.05 e or more.", "A Bader charge is not an oxidation state: in a salt it's usually smaller, and in an alloy it also counts how the atoms share the space.", "Our own script averages the atoms' charges, and gives any maximum of the density on a bond between two like atoms of a non-metal or metalloid to those atoms.", "The remaining notes are on the crystal's structure and ground state.", "The gap in r²SCAN is typically 20 to 30% too narrow, by our tests."], "values": {"mean_charges_e": {"Zn": 1.4, "H": 0.07, "C": 0.85, "O": -1.27}, "charges_of_unlike_sites_e": {"C1": 0.01, "C2": 1.69}, "mean_basin_volumes_Å3": {"Zn": 11.1, "H": 6.6, "C": 6.7, "O": 16.7}}, "structure": {"cell": {"a": 7.554, "b": 6.092, "c": 6.262, "beta": 108.68}, "sites": [["Zn", "2a", 0, 0, 0], ["H", "4c", 0.1202, 0.3458, 0.683], ["H", "4c", 0.2057, 0.5069, 0.5085], ["C", "4c", 0.0963, 0.4992, 0.5873], ["C", "4c", 0.1301, 0.681, 0.759], ["O", "4c", 0.0042, 0.808, 0.2503], ["O", "4c", 0.2116, 0.2015, 0.0916]], "relaxed_in": "r²SCAN", "starting_structure": "a measured one from the Crystallography Open Database"}, "ground_state": {"method": "r²SCAN", "program": "our DFT code", "energy_above_hull_meV_per_atom": 102, "magnetic_order": "none"}, "notes_on_the_results": {"notes": ["The basins leave out 4% of the cell, where the density is under 0.001 electrons per bohr³."]}, "run_times": {"this_property": ["Our DFT code, r²SCAN single point with Bader charges (13 atoms, 288 k-points): 27 s on 4 vCPUs (AMD EPYC)."]}}